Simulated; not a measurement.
{"formula": "Hf6Fe5Cu", "space_group": "Immm", "property": "magnetic ground state among collinear orders", "method": {"name": "r²SCAN", "program": "dft", "known_error": "On metals of V to Ni other than oxides and halides in our tests, it told rightly whether a magnet has a net moment or is an antiferromagnet in 82 of 96, made strong magnets' net moments 14% too large on average, and gave moments to 13 of 22 that have no magnetic order. Its competing phases and elements may have used any of our builds. Put on one zero, their energies agreed within 0.13 meV per atom in nine of ten, but about one magnetic run in fifty ended in another state."}, "notes": ["The moments are spins alone, and a site's is that within a sphere whose radius is about 0.4 of its atom's shortest bond.", "A label such as Hf1 counts that element's sites, in the structure's order.", "The values with spin–orbit coupling rest on a further run, with no atom moved and the spins started along c. All the others leave it out.", "r²SCAN puts the magnetic metals Cr, Fe and Co too low in energy beside many of their compounds, so one that has been made can seem unstable, most of all where that element is among its competing phases.", "Plain r²SCAN's moments in the antiferromagnetic metals that we tested were about right where the measured ones are large, but 1 to 2 μB too high where those are about 2 μB or less. Plain r²SCAN also gives moments, small or large, to many metals that have no magnetic order."], "caution": "Some of these results are doubtful; see the notes after them.", "structure": {"cell": {"a": 4.481, "b": 6.247, "c": 13.44}, "sites": [["Hf", "4g", 0, 0.2454, 0], ["Hf", "8l", 0, 0.2518, 0.3313], ["Fe", "2b", 0, 0.5, 0.5], ["Fe", "4i", 0, 0, 0.1664], ["Fe", "4j", 0.5, 0, 0.3332], ["Cu", "2c", 0.5, 0.5, 0]], "relaxed_in": "r²SCAN", "starting_structure": "a calculated one from the Alexandria database"}, "values": {"magnetic_order": "antiferromagnetic", "kind_of_order_is_decided_in_this_method": true, "net_moment_μB_per_formula_unit": 0.0, "site_moments_μB": {"Hf1": [0.05, -0.05], "Fe1": [1.21, -1.21], "Fe2": [1.14, -1.14], "Fe3": [1.01, -1.01], "Cu": [0.06, -0.06]}, "with_spin_orbit": {"sizes_of_spin_moments_μB": {"Fe": {"from": 1.04, "to": 1.23}}}, "without_it_on_the_same_k_points": {"sizes_of_spin_moments_μB": {"Fe": {"from": 1.06, "to": 1.24}}}, "list_of_orders": [{"order": "spins opposed in half of the Fe1–Fe2 pairs at 3.14 Å, 1/4 of the Fe2–Fe3 pairs at 3.16 Å and all of the Fe1–Fe1 pairs at 4.46 Å", "energy_meV_per_magnetic_atom": -13.8}, {"order": "the ground state's order (spins opposed in none of the Fe1–Fe2 pairs at 3.14 Å, half of the Fe2–Fe3 pairs at 3.16 Å and none of the Fe1–Fe1 pairs at 4.46 Å)", "energy_meV_per_magnetic_atom": -10.3}, {"order": "parallel spins", "energy_meV_per_magnetic_atom": 0}, {"order": "spins opposed in all of the Fe1–Fe2 pairs at 3.14 Å, none of the Fe2–Fe3 pairs at 3.16 Å and none of the Fe1–Fe1 pairs at 4.46 Å", "energy_meV_per_magnetic_atom": 4.3}]}, "ground_state": {"method": "r²SCAN", "program": "dft", "energy_above_hull_meV_per_atom": 78}, "notes_on_the_results": {"notes": ["By their coarse meshes of k-points, the list's energies can be several meV off.", "Spins are opposed in all of the Fe2–Fe3 pairs at 3.12 Å and in none of the Fe1–Fe2 pairs at 3.17 Å. The spins form alternating (010) layers, 3.1 Å apart.", "This is the lowest state found from 32 collinear starts. The list's distances and energies, per Fe, are from rougher runs with fewer k-points, on the structure relaxed from parallel spins. With the two compared states relaxed and with the full k-points, this state lies 17.0 meV per Fe below parallel spins. The order that is lowest in the list ends 2.2 meV per Fe above this one. The list leaves out further states, from +6.5 up."]}}